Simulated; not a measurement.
{"formula": "Gd2GeI2", "space_group": "P-3m1", "property": "effective masses", "method": {"name": "r²SCAN+rVV10 without spin–orbit coupling or phonons, as the bare bands' conductivity masses, averaged over each edge's carriers at 300 K", "program": "The DFT code and BoltzTraP2 26.3.1", "known_error": "We have no test on magnets, whose masses depend strongly on the functional."}, "notes": ["A carrier's mass is the harmonic mean over directions.", "The distance to the next band is the least at one k-point, among the states within 0.1 eV of the edge.", "The masses are averaged over magnetic domains.", "Spin–orbit coupling on its heavy atoms can change the masses markedly.", "The moments are held in their order, which a real crystal may have lost at 300 K. Another order, even of nearly the same energy, can halve or double a heavy mass.", "The remaining notes are on the crystal's structure and ground state.", "r²SCAN+rVV10 can choose the wrong magnetic order, or give one to a crystal that really has none."], "caution": "The crystal's structure or ground state is in some doubt; see the notes after the results.", "structure": {"cell": {"a": 4.253, "c": 10.645}, "sites": [["Gd", "2d", "1/3", "2/3", 0.1484], ["Ge", "1a", 0, 0, 0], ["I", "2d", "1/3", "2/3", 0.6627]], "relaxed_in": "r²SCAN+rVV10", "starting_structure": "a calculated one from the Open Quantum Materials Database"}, "values": {"electron_mass_mₑ": 0.41, "electron_masses_by_direction_mₑ": {"in the ab plane": 0.3, "along c": 1.4}, "electron_density_of_states_mass_mₑ": 1.2, "effective_density_of_conduction_states_at_300_K_per_cm3": 3.2e+19, "distance_to_the_next_conduction_band_of_its_spin_eV": 0.0, "hole_mass_mₑ": 1.3, "hole_masses_by_direction_mₑ": {"in the ab plane": 0.9, "along c": 12}, "hole_density_of_states_mass_mₑ": 2.0, "effective_density_of_valence_states_at_300_K_per_cm3": 7.3e+19, "distance_to_the_next_valence_band_of_its_spin_eV": 0.0}, "ground_state": {"method": "r²SCAN+rVV10", "program": "dft", "energy_above_hull_meV_per_atom": 0, "magnetic_order": "antiferromagnetic"}, "notes_on_the_results": {"notes": ["The magnetic cell is twice as large as the crystal's primitive cell. That folds the bands, so the next band can be the same one, brought from another wavevector.", "The remaining notes are on the crystal's structure and ground state.", "In r²SCAN+rVV10, a gap as narrow as this crystal's is often half the real one, or less."]}, "run_times": {"this_property": ["r²SCAN+rVV10 single point with band energies, 7 runs (10 atoms, 288 k-points, spin-polarised): from 19 s (bands at 1 k-point) to 67 s (bands at 320 k-points) on 16 vCPUs (AMD EPYC), summing to 4.3 min.", "BoltzTraP2, band interpolation and Boltzmann transport (10 atoms, 10 bands, 750 irreducible k-points): 24 s on 4 vCPUs (Intel Xeon).", "Together these used 71 vCPU-minutes."]}}